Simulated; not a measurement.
{"formula": "BeSnP2", "space_group": "I-42d", "property": "band gap", "method": {"name": "HSE06, without phonons or spin–orbit coupling, but for the values that name the coupling", "program": "dft", "known_error": "In our tests on 150 semiconductors to which it gave 1 to 4 eV, HSE06 missed the measured gap by 0.3 eV on average, and was up to about 1 eV too narrow in ionic ones."}, "notes": ["HSE06's band edges were sought on its k-mesh, at points where the ground state's bands lie at or near their edges, and where its own levels pointed to a narrower gap. So a place that symmetry doesn't fix is usually taken from those bands, and is only rough.", "The change that spin–orbit coupling makes to the gap is from HSE06 made self-consistent with it.", "Coordinates of k are in the reciprocal axes of the conventional cell."], "values": {"band_gap_eV": 1.64, "gap_type": "indirect", "valence_top_at": "Γ", "conduction_bottom_at": "near k = (0, 0, 0.59)", "least_direct_gap_eV": 1.76, "least_direct_gap_at": "Γ", "band_gap_with_spin_orbit_eV": 1.6, "least_direct_gap_with_spin_orbit_eV": 1.72}, "structure": {"cell": {"a": 5.407, "c": 10.874}, "sites": [["Be", "4a", 0, 0, 0], ["Sn", "4b", 0, 0, 0.5], ["P", "8d", 0.1987, 0.25, 0.125]], "relaxed_in": "r²SCAN", "starting_structure": "a calculated one from the Materials Project"}, "ground_state": {"method": "r²SCAN", "program": "dft", "energy_above_hull_meV_per_atom": 5, "band_gap_eV": 1.21, "band_gap_with_spin_orbit_eV": 1.18, "magnetic_order": "none"}, "run_times": {"this_property": ["HSE06 single point with band energies, 2 runs (8 atoms): 14 s (3×3×3 k-mesh, bands at 1 k-point) and 28 s (5×5×5 k-mesh, bands at 3 k-points) on 16 vCPUs (AMD EPYC).", "HSE06+SOC single point with band energies (8 atoms, 3×3×3 k-mesh, bands at 1 k-point): 67 s on 16 vCPUs (AMD EPYC).", "Together these used 29 vCPU-minutes."]}}